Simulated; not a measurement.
{"formula": "La6SbS5", "space_group": "C2/m", "property": "optical response and colour of a metal", "method": {"name": "r²SCAN+rVV10", "program": "dft", "known_error": "In our tests on 21 metals, its reflectance near 633 nm missed the measured one by 4 percentage points in the median, but by 19 to 28 in copper, TiN and AuAl₂, and in an earlier test by 38 in VN."}, "notes": ["The spectrum is that of independent particles, without local fields or spin–orbit coupling. The free electrons' damping isn't calculated, but taken as 0.1 eV. The transitions between bands are smeared by 0.1 eV, and their lifetimes, which would smooth peaks and dips, are left out.", "A reflectance is a flat surface's at normal incidence, and the colour is that of its mirror reflection in daylight. They and ε are means over polarisations. The film is free-standing and has that mean ε, and the sunlight is AM1.5G. The sphere is far smaller than the wavelength, and a value for a range is a mean over photon energy. The dip is the lowest clear local minimum from 390 to 750 nm, and its place is only rough.", "r²SCAN+rVV10 misplaces the f levels of La, so the transitions from or to them are unreliable.", "The lowest plasmon is taken as the first energy at which ε₁ rises through zero with an ε₂ under 2, or under 5 if that zero is sharp. The strongest peak of energy loss can lie far higher."], "structure": {"cell": {"a": 7.328, "b": 12.711, "c": 7.332, "beta": 109.62}, "sites": [["La", "4i", 0.2607, 0, 0.7404], ["La", "8j", 0.2393, 0.3262, 0.7385], ["Sb", "2a", 0, 0, 0], ["S", "2d", 0, 0.5, 0.5], ["S", "4g", 0, 0.3325, 0], ["S", "4h", 0, 0.1607, 0.5]], "relaxed_in": "r²SCAN+rVV10", "starting_structure": "a calculated one from the Alexandria database"}, "values": {"unscreened_plasma_energy_of_free_electrons_eV": 3.6, "least_unscreened_plasma_energy_over_polarisations_eV": 3.34, "polarisation_of_plasmon_and_onset": "in the direction in which the crystal conducts best", "lowest_plasmon_eV": 1.93, "interband_onset_eV": null, "width_of_clear_window_above_plasmon_eV": 0.0, "reflectance_percent": {"450 nm": 26, "550 nm": 15, "633 nm": 17, "650 nm": 24}, "permittivity_at_633_nm": {"ε1": 0.24, "ε2": 1.9}, "dip_in_reflectance": {"wavelength_nm": 600, "reflectance_percent": 10}, "interband_ε2": {"0.5 eV": 53, "0.75 eV": 15, "1 eV": 6.4, "1.25 eV": 3.3, "1.5 eV": 2.1, "2 eV": 1.7, "3 eV": 3.9, "5 eV": 4.9}, "colour_CIELAB": {"L*": 47, "a*": 1, "b*": -18, "C*": 18}, "sunlight_absorbed_by_an_opaque_piece_percent": 48, "daylight_through_a_10_nm_film_percent": 74, "width_of_hyperbolic_range_eV": 0.0, "absorption_of_a_small_sphere_in_water_um2_per_um3": {"400 to 700 nm": 21, "700 to 1350 nm": 25}, "mean_interband_ε2_from_800_to_2500_nm": 11}, "ground_state": {"method": "r²SCAN+rVV10", "program": "dft", "energy_above_hull_meV_per_atom": 34, "magnetic_order": "none"}, "notes_on_the_results": {"notes": ["The free electrons' plasma energy is 3.60 eV (3.8 nearly perpendicular to the bc plane, 3.7 along b and 3.3 at 3° from c). The plasmon is given for light polarised in the direction in which the crystal conducts best. With the transitions between bands, the lowest plasmon lies at 1.93 eV, where that polarisation's ε₁ rises through zero and ε₂, with the free electrons' part, is 2.0.", "Up to 8 eV, the mean ε₂ of the transitions between bands has local peaks of 5.7 at 2.7 eV, 5.8 at 4.0 eV and 8.9 at 5.8 eV. For light polarised in the direction in which the crystal conducts best, the ε₂ of the transitions between bands is already over 1 at 0.3 eV, the lowest energy that is looked at, so no onset is given. It is over 1 at the plasmon, so no clear window, in which it would stay under 1, opens there.", "Between 0.5 and 5 eV, a small sphere of it in water absorbs with its most prominent peak at 1.64 eV, where its cross-section for each volume is 78 μm² per μm³ and ε is −3.4 + 2.2i. The sphere's plasmon needs ε₁ near −3.5 and a small ε₂.", "From 7.85 eV to 7.91 eV, ε₁ is negative for one polarisation and positive for another. But to count as hyperbolic it has to be larger in size than ε₂ in both, and no such range is 0.05 eV wide. Within that stretch it comes nearest at 7.87 eV, where ε is −0.08 + 7.0i nearly perpendicular to the ab plane and 0.11 + 6.7i at 4° from a."]}, "run_times": {"this_property": ["r²SCAN+rVV10 single point with independent-particle optics (12 atoms, 192 k-points, 220 bands, k·p interpolation between the k-points): 90 s on 16 vCPUs (AMD EPYC)."]}}